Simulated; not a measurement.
{"series": "the Si 2p line of Si that is bonded to three Si and one H at an interface, from that of the Si₀.₇₅Ge₀.₂₅ there, by the stack", "what_changes": "the stack, and the atom's own place and strain", "about": "These values are gathered from the members' own records, and the series may have further members that aren't given here. A pair of members is compared in the methods that have both. The methods disagree on it if two put it in opposite orders, each by more than any stated margin, and it's otherwise too close to tell if one is within that margin. Signs are counted likewise. A percentage is null where the mean size is within the margin. Agreement between methods doesn't show that they're right.", "quantities": [{"quantity": "its shift, in eV", "methods_and_checks": ["XPS binding energies by ΔSCF in VASP 6.6.1, with plane waves to 420 eV and PAW potentials, in the screened hybrid HSE06, the meta-GGA r²SCAN and the GGA PBEsol, each self-consistent. A binding energy is the total energy with one core electron taken from one atom, less the ground state's, with the atoms held. The valence electrons relax about the hole. The hole is spherical and has no spin, and the other core electrons are frozen, so there are no multiplets, spin–orbit splittings, satellites or widths. The structures were relaxed beforehand in our DFT code's HSE06. The runs have the one k-point (¼, ¼, ¼). The electron leaves the cell, and the hole's periodic images are removed by this study's own solution of Komsa and Pasquarello's model, with the layers' calculated optical permittivities. That leaves a lone hole at its nearest interface, with the thick layer on each side going on for ever, and with any layer of under 8.5 Å between them as it is. No layer has free carriers. Each binding energy is calculated as a difference from the same line in a gas, and put on an absolute scale by the measured Si 2p at 107.3 eV in SiH₄ (as given in Ozaki, arXiv:1607.05544, 2016). A shift uses no measured value. The valence edge of Si₀.₇₅Ge₀.₂₅ is its bulk's, at the layer's middle in the clean stack, in each functional's own bands, and a crystal's includes spin–orbit coupling. Its distance from this cell's last filled level is our DFT code's, with r²SCAN's for PBEsol. A measurement from the Fermi level is higher by that level's height over the edge. Against measurements, this study's HSE06 values (r²SCAN's at metals) were off on average by 0.32 eV (28.4%) in 55 shifts of atoms at interfaces or defects (with the right sign in 50 of the 51 of 0.3 eV or more), 0.33 eV (12.1%) in 16 shifts between layers (with the right sign in 16 of the 16 of 0.3 eV or more) and 0.42 eV (42% of a typical shift of 1 eV) in 38 lines counted from another element's or from a metal's Fermi level. Our marks are 25% with nine right signs in ten for each of the first two groups, and 0.5 eV for the third. By those, the first misses. Without GeO₂'s values, whose miss led us to change Ge's PAW file, the first group was 0.29 eV (26.6%) off, and the first misses. 49 more measured values have no calculated one. A measured peak's assignment to a bonding is itself often inferred, and some were measured on another shell, as Ga's and Ge's 3d. Of the shifts in the first two groups, Si's 36 were 0.20 eV (10.8%) off. As a test of the frozen core, HSE06's shifts between gas molecules were set against all-electron ΔSCF in PySCF: Si 2p was, on average over 5 shifts, 0.26 eV (12%) too large. Each value is one atom's, in one small model, and atoms of one bonding differ by a few tenths of an eV in a glass. The core is frozen but for the hole."], "members": [{"member": "Si7 in a stack of SiO₂ on strained Si₀.₇₅Ge₀.₂₅(001), 0.8 Å into the Si₀.₇₅Ge₀.₂₅ from interface 2", "note": "The disorder of so small a cell leaves a built-in field of about 0.5 V/nm in the film, in HSE06, which shifts its levels with depth. The alloy's order has two planes of pure Si and two of half Ge in turn, which a trend with depth will follow. The three planes beside interface 2 have no Ge.", "HSE06": 0.14, "r²SCAN": 0.15, "PBEsol": 0.08}, {"member": "Si8 in a stack of SiO₂ on strained Si₀.₇₅Ge₀.₂₅(110), 0.7 Å into the Si₀.₇₅Ge₀.₂₅ from interface 2", "HSE06": -0.18, "r²SCAN": -0.17, "PBEsol": -0.2}], "agreement": {"margin": 0.1, "all methods": {"on_each_member's_sign": {"agree": 1, "disagree": 0, "too_close_to_tell": 1}, "on_each_pair's_order": {"agree": 1, "disagree": 0}}, "r²SCAN against HSE06": {"on_each_member's_sign": {"agree": 2, "disagree": 0}, "on_each_pair's_order": {"agree": 1, "disagree": 0}, "mean_difference": 0.01, "mean_absolute_difference_as_percent_of_the_mean_size": 6.2, "mean_absolute_difference_in_changes_between_members_as_percent_of_their_mean_size": 0.0}, "PBEsol against HSE06": {"on_each_member's_sign": {"agree": 1, "disagree": 0, "too_close_to_tell": 1}, "on_each_pair's_order": {"agree": 1, "disagree": 0}, "mean_difference": -0.04, "mean_absolute_difference_as_percent_of_the_mean_size": 25.0, "mean_absolute_difference_in_changes_between_members_as_percent_of_their_mean_size": 12.5}}}]}